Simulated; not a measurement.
{"formula": "CaAl2SiN4", "space_group": "Pmn2_1", "property": "electric field gradients and quadrupole couplings", "method": {"name": "r²SCAN", "program": "dft", "known_error": "In our tests on 74 crystals, 83 quadrupole couplings of various elements lay typically 10% from the measured ones, and within 25% four times in five, though small ones can be far off."}, "notes": ["The gradients are for atoms at rest. Vzz is the tensor's principal value of largest size. A coupling is the size of eQVzz/h, for the isotope's tabulated quadrupole moment Q (Stone, IAEA, INDC(NDS)-0833, 2021). A site's number counts its element's sites in the structure's order.", "The remaining notes are on the crystal's structure and ground state.", "The gap in r²SCAN is typically 20 to 30% too narrow, by our tests."], "caution": "Some of these results are doubtful; see the notes after them.", "structure": {"cell": {"a": 6.695, "b": 5.359, "c": 5.097}, "sites": [["Ca", "2a", 0, 0.17, 0], ["Al", "4b", 0.2487, 0.3364, 0.4801], ["Si", "2a", 0, 0.8059, 0.4777], ["N", "2a", 0, 0.1369, 0.5259], ["N", "2a", 0, 0.7546, 0.1369], ["N", "4b", 0.2034, 0.656, 0.6167]], "relaxed_in": "r²SCAN", "starting_structure": "a calculated one from the Alexandria database"}, "values": {"sites": {"Ca": {"Vzz_1e21_V_per_m2": -2.22, "asymmetry": 0.64, "isotope": "43Ca", "quadrupole_coupling_size_MHz": 2.19, "highest_NQR_line_MHz": 0.449}, "Al": {"Vzz_1e21_V_per_m2": 1.37, "asymmetry": 1.0, "isotope": "27Al", "quadrupole_coupling_size_MHz": 4.85, "highest_NQR_line_MHz": 1.28}, "Si": {"Vzz_1e21_V_per_m2": -1.41, "asymmetry": 0.61}, "N1": {"Vzz_1e21_V_per_m2": -3.25, "asymmetry": 0.11, "isotope": "14N", "quadrupole_coupling_size_MHz": 1.6, "highest_NQR_line_MHz": 1.25}, "N2": {"Vzz_1e21_V_per_m2": -2.94, "asymmetry": 0.38, "isotope": "14N", "quadrupole_coupling_size_MHz": 1.45, "highest_NQR_line_MHz": 1.23}, "N3": {"Vzz_1e21_V_per_m2": -3.1, "asymmetry": 0.4, "isotope": "14N", "quadrupole_coupling_size_MHz": 1.53, "highest_NQR_line_MHz": 1.3}}}, "ground_state": {"method": "r²SCAN", "program": "dft", "energy_above_hull_meV_per_atom": 91, "magnetic_order": "none"}, "notes_on_the_results": {"notes": ["By Löwdin's projections, Al's p orbital along the axis of Vzz holds 0.44 electrons, and the two across it 0.47 each on average. These counts move charge from anions to cations, so they compare only between sites with like neighbours, and to about 0.03 electron. In our tests an imbalance of under 0.2 electron followed the gradient poorly.", "Where the asymmetry is near 1, Vzz's sign and axis say little."]}, "run_times": {"this_property": ["r²SCAN single point with electric field gradients (16 atoms, 200 k-points): 17 s on 4 vCPUs (AMD EPYC).", "r²SCAN single point (16 atoms, 200 k-points): 24 s on 4 vCPUs (AMD EPYC).", "Together these used 2.7 vCPU-minutes."]}}